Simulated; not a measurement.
{"formula": "SrZnF6", "space_group": "P-1", "property": "orbital make-up of the electronic states", "method": {"name": "r²SCAN, with Löwdin's projections of the states", "program": "our DFT code", "known_error": "In our tests on 61 crystals, our DFT code and VASP agreed within 0.05 eV on a centre and 1 point on a share nine times in ten, but another choice of orbitals often changes a share by 10 to 60% of itself, and typically moves a centre by 0.1 eV, or by 0.3 for an early metal's d and 0.7 for a metal's p."}, "notes": ["Our DFT code projects the states on free atoms' orbitals, made orthogonal by Löwdin's method, and our own script averages over energy, so counts and shares are approximate.", "A shell's centre is the mean energy of the middle 80% of its filled states, over all its element's atoms, and its marks are the means around their 10% and 90% points. Its count includes its share of the bonds, so a formally empty shell has one too.", "What a shell has below the lowest energy that is counted, as in the 2s bands of N, O and F, is left out, so its count can be short.", "In our tests against measurement (in arXiv:1505.05245 and arXiv:2007.11150), r²SCAN put the d states of Zn and Cd 1.6 to 3.2 eV too high.", "Energies are from the valence-band top, and states are counted down to −12 eV, or −17 for Zn 3d. A shell may have gaps between its marks, so its centre is a mean and needn't be a level. Weight in a distant band can pull a mark far out, and the centre too.", "The shares of the highest filled and the lowest empty state are means over any states that are degenerate with them. Those within 0.3 eV can differ, since a flatter band nearby can outweigh that state.", "The rest of the states lies in shells that aren't named, such as most elements' outer s, or in no orbital, as between the atoms. Most metals' empty p shells aren't projected on, so their neighbours' counts and shares take in part of that weight.", "The empty d shell of Sr is projected on for the shares, and not for the counts.", "The d shell of Sr is wide enough to take in part of the neighbours' states, so its weight in the filled states can be too high.", "The remaining notes are on the crystal's structure and ground state.", "Where the moments lie on non-metals, the gap in r²SCAN can be far narrower than a hybrid functional's.", "r²SCAN can choose the wrong magnetic order, or give one to a crystal that really has none."], "caution": "The crystal's structure or ground state is in some doubt; see the notes after the results.", "structure": {"cell": {"a": 4.292, "b": 4.851, "c": 5.162, "alpha": 79.33, "beta": 91.16, "gamma": 82.56}, "sites": [["Sr", "1a", 0, 0, 0], ["Zn", "1h", 0.5, 0.5, 0.5], ["F", "2i", 0.1321, 0.7353, 0.6228], ["F", "2i", 0.2133, 0.4367, 0.1971], ["F", "2i", 0.4618, 0.1652, 0.7553]], "relaxed_in": "r²SCAN", "starting_structure": "a calculated one from the Alexandria database"}, "values": {"filled_shells": {"Zn 3d": {"electrons_per_atom": 9.9, "centre_eV": -3.41, "lower_mark_eV": -4.7, "upper_mark_eV": -1.0}, "F 2p": {"electrons_per_atom": 5.5, "centre_eV": -2.61, "lower_mark_eV": -4.8, "upper_mark_eV": -1.1}}, "shares_within_0.3_eV_of_the_valence_band_top_percent": {"F 2p": 67, "Zn 3d": 31, "Sr 4d": 1, "the rest": 2}, "shares_within_0.3_eV_of_the_conduction_band_bottom_percent": {"F 2p": 96, "Zn 3d": 2, "the rest": 2}, "shares_of_the_highest_filled_state_percent": {"F 2p": 66, "Zn 3d": 32, "the rest": 2}, "shares_of_the_lowest_empty_state_percent": {"F 2p": 98, "the rest": 2}, "other_spins_edge_below_the_valence_band_top_eV": 0.23, "other_spins_edge_above_the_conduction_band_bottom_eV": 6.18, "top_and_bottom_have_opposite_spins": false}, "ground_state": {"method": "r²SCAN", "program": "our DFT code", "energy_above_hull_meV_per_atom": 93, "magnetic_order": "ferromagnetic", "kind_of_order_is_decided_in_this_method": false}, "notes_on_the_results": {"notes": ["The remaining notes are on the crystal's structure and ground state.", "Started from a learned potential's guess instead, DFT relaxes the crystal into another form, with space group R-3 and 12.29 Å³ per atom, which is 6 meV per atom lower, and which the energy above the hull doesn't count.", "The magnetic order is undecided, since the lowest states are too close to rank with confidence.", "The gap depends on the order: in r²SCAN and on the same k-points, another state, with opposed spins and no net moment, has a gap that is 0.27 eV wider."]}, "run_times": {"this_property": ["Our DFT code, r²SCAN single point with density of states, 2 runs (8 atoms, 252 k-points, 1,716-point k-mesh for the density of states, spin-polarised): 44 to 46 s each on 16 vCPUs (AMD EPYC).", "Of these, the runs added for the analysis of the shells (methods run: r²SCAN) used 12 vCPU-minutes.", "Of these, the runs added for the analysis of the band edges (methods run: r²SCAN) used 12 vCPU-minutes.", "A calculation may also rest on runs that weren't added for it."]}}